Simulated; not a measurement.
{"series": "BHOCH(CH2N(CH3)2)(CH3)* → dmap* + BH* (dmap is 1-dimethylamino-2-propoxide, C5H12NO), on the clean faces of conductors", "what_changes": "the face", "about": "These values are gathered from the members' own records, and the series may have further members that aren't given here. A pair of members is compared in the methods that have both. The methods disagree on it if two put it in opposite orders, each by more than any stated margin, and it's otherwise too close to tell if one is within that margin. Signs are counted likewise. A percentage is null where the mean size is within the margin. Agreement between methods doesn't show that they're right.", "quantities": [{"quantity": "the reaction's energy, in eV", "methods_and_checks": ["Plane-wave PAW DFT. rev-vdW-DF2 made the structures and vibrations, from starts that learned potentials proposed, and r²SCAN+rVV10, optB88-vdW and RPBE are single points on those structures. optB88-vdW is close kin to rev-vdW-DF2, so their agreement shows little, and RPBE has no dispersion, so it binds large fragments too weakly. A star marks what is adsorbed. Each fragment is alone in its cell on a clean face, where a film that grows is crowded and rough. Energies are electronic, with no zero-point energy unless they say so. Against 9 binding energies of H, O and small molecules on Ru, Rh and Ir, derived from measurements, the mean absolute error was 0.33 eV (29% of the mean size) in rev-vdW-DF2, 0.49 (43%) in r²SCAN+rVV10, 0.33 (29%) in optB88-vdW and 0.29 (25%) in RPBE. In rev-vdW-DF2, all of them were too strong. RPBE's error is mostly that of NH₃ and two alkanes, which it binds too weakly or not at all. In rev-vdW-DF2, 7 differences between them of over 0.2 eV (0.61 on average) were 25% off, and 100% had the right sign. So rev-vdW-DF2 missed our pass mark (0.2 eV and 25%, with differences under 50% off and 85% right in sign). Trends between faces are barely tested. No measured case had a halogen, a precursor or a large ligand, or was on Mo or a compound."], "members": [{"member": "Cu(111)", "rev-vdW-DF2": 1.11, "r²SCAN+rVV10": 0.92, "optB88-vdW": 1.08, "RPBE": 1.31}, {"member": "Ni(111)", "rev-vdW-DF2": 0.6, "r²SCAN+rVV10": 0.34, "optB88-vdW": 0.55, "RPBE": 0.76}], "agreement": {"margin": 0.05, "all methods but RPBE": {"on_each_member's_sign": {"agree": 2, "disagree": 0}, "on_each_pair's_order": {"agree": 1, "disagree": 0}}, "all methods": {"on_each_member's_sign": {"agree": 2, "disagree": 0}, "on_each_pair's_order": {"agree": 1, "disagree": 0}}, "r²SCAN+rVV10 against rev-vdW-DF2": {"on_each_member's_sign": {"agree": 2, "disagree": 0}, "on_each_pair's_order": {"agree": 1, "disagree": 0}, "mean_difference": -0.225, "mean_absolute_difference_as_percent_of_the_mean_size": 26.3, "mean_absolute_difference_in_changes_between_members_as_percent_of_their_mean_size": 13.7}, "optB88-vdW against rev-vdW-DF2": {"on_each_member's_sign": {"agree": 2, "disagree": 0}, "on_each_pair's_order": {"agree": 1, "disagree": 0}, "mean_difference": -0.04, "mean_absolute_difference_as_percent_of_the_mean_size": 4.7, "mean_absolute_difference_in_changes_between_members_as_percent_of_their_mean_size": 3.9}, "RPBE against rev-vdW-DF2": {"on_each_member's_sign": {"agree": 2, "disagree": 0}, "on_each_pair's_order": {"agree": 1, "disagree": 0}, "mean_difference": 0.18, "mean_absolute_difference_as_percent_of_the_mean_size": 21.1, "mean_absolute_difference_in_changes_between_members_as_percent_of_their_mean_size": 7.8}}}, {"quantity": "the barrier, as the rise from the reactants to the highest of them, the top and the products, in eV", "methods_and_checks": ["Plane-wave PAW DFT. rev-vdW-DF2 made the structures and vibrations, from starts that learned potentials proposed, and r²SCAN+rVV10, optB88-vdW and RPBE are single points on those structures. optB88-vdW is close kin to rev-vdW-DF2, so their agreement shows little, and RPBE has no dispersion, so it binds large fragments too weakly. A star marks what is adsorbed. Each fragment is alone in its cell on a clean face, where a film that grows is crowded and rough. Energies are electronic, with no zero-point energy unless they say so. Against 15 barriers of small molecules on Ru, Rh, Ir and NiAl, derived from measurements (three are those of functionals that match molecular beams, one of them RPBE), the mean absolute error was 0.41 eV (46% of the mean size) in rev-vdW-DF2, 0.50 (55%) in r²SCAN+rVV10, 0.35 (39%) in optB88-vdW and 0.16 (18%) in RPBE. On average rev-vdW-DF2 put the 7 from the gas 0.56 eV (77%) too low, the 5 splittings on the surface 0.29 eV (31%) too low and the 3 recombinations 0.28 eV (22%) too high. In rev-vdW-DF2, 29 differences between them of over 0.2 eV (0.87 on average) were 58% off, and 86% had the right sign. So rev-vdW-DF2 missed our pass mark (0.2 eV and 25%, with differences under 50% off and 85% right in sign). RPBE met it. Trends between faces are barely tested. No measured case had a halogen, a precursor or a large ligand, or was on Mo or a silicide."], "members": [{"member": "Cu(111)", "rev-vdW-DF2": 1.54, "r²SCAN+rVV10": 1.46, "optB88-vdW": 1.5, "RPBE": 1.8}, {"member": "Ni(111)", "rev-vdW-DF2": 1.36, "r²SCAN+rVV10": 1.17, "optB88-vdW": 1.31, "RPBE": 1.57}], "agreement": {"margin": 0.05, "all methods but RPBE": {"on_each_member's_sign": {"agree": 2, "disagree": 0}, "on_each_pair's_order": {"agree": 1, "disagree": 0}}, "all methods": {"on_each_member's_sign": {"agree": 2, "disagree": 0}, "on_each_pair's_order": {"agree": 1, "disagree": 0}}, "r²SCAN+rVV10 against rev-vdW-DF2": {"on_each_member's_sign": {"agree": 2, "disagree": 0}, "on_each_pair's_order": {"agree": 1, "disagree": 0}, "mean_difference": -0.135, "mean_absolute_difference_as_percent_of_the_mean_size": 9.3, "mean_absolute_difference_in_changes_between_members_as_percent_of_their_mean_size": 61.1}, "optB88-vdW against rev-vdW-DF2": {"on_each_member's_sign": {"agree": 2, "disagree": 0}, "on_each_pair's_order": {"agree": 1, "disagree": 0}, "mean_difference": -0.045, "mean_absolute_difference_as_percent_of_the_mean_size": 3.1, "mean_absolute_difference_in_changes_between_members_as_percent_of_their_mean_size": 5.6}, "RPBE against rev-vdW-DF2": {"on_each_member's_sign": {"agree": 2, "disagree": 0}, "on_each_pair's_order": {"agree": 1, "disagree": 0}, "mean_difference": 0.235, "mean_absolute_difference_as_percent_of_the_mean_size": 16.2, "mean_absolute_difference_in_changes_between_members_as_percent_of_their_mean_size": 27.8}}}]}